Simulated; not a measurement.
{"formula": "Sr2RuGa2", "space_group": "C2/m", "property": "Mössbauer parameters", "of": {"nucleus": "99Ru"}, "method": {"name": "r²SCAN", "program": "dft", "known_error": "In our tests its isomer shifts missed 11 measured ones by 0.06 mm/s on average, of a range of 1.9."}, "notes": ["The parameters are for atoms at rest. Velocities are for the γ ray of 89.4 keV. The coupling is eQVzz, for the excited level's tabulated quadrupole moment Q of +231 mb (Stone, IAEA, INDC(NDS)-0833, 2021).", "The isomer shift is against Ru metal, from the density at the nucleus by a straight line that is fitted to the measured shifts of 11 sites. Four of those are complex ions, which we calculated in salts of our own choice. We haven't compared this nucleus's calculated couplings with measured ones."], "structure": {"cell": {"a": 11.622, "b": 4.477, "c": 11.434, "beta": 119.85}, "sites": [["Sr", "4i", 0.0012, 0, 0.1597], ["Sr", "4i", 0.1942, 0, 0.6131], ["Ru", "4i", 0.2908, 0, 0.1356], ["Ga", "4i", 0.3163, 0, 0.9296], ["Ga", "4i", 0.4881, 0, 0.3666]], "relaxed_in": "r²SCAN", "starting_structure": "a calculated one from the Alexandria database"}, "values": {"sites": {"Ru": {"isomer_shift_mm_per_s": -0.35, "quadrupole_coupling_mm_per_s": -0.24, "Vzz_1e21_V_per_m2": -3.06, "asymmetry": 0.06, "Vzz_axis": "towards a neighbouring Ga"}}}, "ground_state": {"method": "r²SCAN", "program": "dft", "energy_above_hull_meV_per_atom": 60, "magnetic_order": "none"}, "notes_on_the_results": {"notes": ["By Löwdin's projections, Ru's d orbitals hold 7.54 electrons, and dxy + dx²−y² − (dxz + dyz)/2 − dz² is +0.08, with z along the axis of Vzz. These counts move charge from anions to cations, so they compare only between sites with like neighbours, and to about 0.03 electron. A positive imbalance makes Vzz more positive, but uneven p orbitals, which aren't counted, often outweigh it."]}, "run_times": {"this_property": ["r²SCAN single point with electric field gradients, 2 runs (10 atoms): 26 s (810 k-points) and 41 s (1,512 k-points) on 16 vCPUs (AMD EPYC).", "r²SCAN single point (10 atoms, 432 k-points): 24 s on 16 vCPUs (AMD EPYC).", "Together these used 24 vCPU-minutes."]}}